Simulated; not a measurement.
{"formula": "Ca2Ag5Ga5", "space_group": "Pmmm", "property": "Bader charges", "method": {"name": "r²SCAN, with Bader's analysis of the density", "program": "our DFT code", "known_error": "In our tests on over 100 crystals, our DFT code's and VASP's mean charges of an element differed by 0.01 e in the median, and by about 0.3 e at most, in perchlorates, where our DFT code's match a calculation with all the electrons."}, "notes": ["Sites are numbered by element in the order of the structure's list, and are given only where an element's atoms differ by 0.05 e or more.", "A Bader charge is not an oxidation state: in a salt it's usually smaller, and in an alloy it also counts how the atoms share the space.", "Our own script averages the atoms' charges, and gives any maximum of the density on a bond between two like atoms of a non-metal or metalloid to those atoms.", "Electrons between the atoms, as in an electride, count as an atom's unless the density has a maximum there."], "values": {"mean_charges_e": {"Ca": 1.42, "Ag": -0.46, "Ga": -0.11}, "charges_of_unlike_sites_e": {"Ag1": -0.41, "Ag2": -0.47, "Ag3": -0.47, "Ga1": -0.18, "Ga2": -0.09}, "mean_basin_volumes_Å3": {"Ca": 14.7, "Ag": 20.8, "Ga": 19.6}}, "structure": {"cell": {"a": 4.455, "b": 5.412, "c": 9.604}, "sites": [["Ca", "1a", 0, 0, 0], ["Ca", "1g", 0, 0.5, 0.5], ["Ag", "1d", 0.5, 0, 0.5], ["Ag", "2q", 0, 0, 0.321], ["Ag", "2r", 0, 0.5, 0.164], ["Ga", "1f", 0.5, 0.5, 0], ["Ga", "4v", 0.5, 0.253, 0.2531]], "relaxed_in": "r²SCAN", "starting_structure": "a calculated one from the Alexandria database"}, "ground_state": {"method": "r²SCAN", "program": "our DFT code", "energy_above_hull_meV_per_atom": 62, "magnetic_order": "none"}, "run_times": {"this_property": ["Our DFT code, r²SCAN single point with Bader charges (12 atoms, 392 k-points): 15 s on 16 vCPUs (AMD EPYC)."]}}